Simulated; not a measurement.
{"formula": "AuZn", "space_group": "P2/m", "property": "plasma frequency and Fermi velocity", "method": {"name": "r²SCAN", "program": "The DFT code and BoltzTraP2 26.3.1", "known_error": "In our tests on 28 metals, its plasma frequencies missed the measured ones by 13% in the median and were mostly too high, most of all in the magnets Fe and FeSn, at 1.7 and 2.6 times the measured."}, "notes": ["BoltzTraP2 interpolated the bands from 12342 irreducible k-points. The sums over the Fermi surface are at 300 K, without spin–orbit coupling. The plasma frequency is Drude's, unscreened. All electrons are taken to have one mean free path λ, which isn't calculated. Correlations that make electrons heavier are left out.", "The remaining notes are on the crystal's structure and ground state.", "A real form can lie above another if it is made at high pressure or temperature. DFT can also misrank two forms, as r²SCAN puts rutile above anatase, and hcp Co above bcc."], "values": {"plasma_frequency_eV": 9.1, "rms_fermi_velocity_1e5_m_per_s": 14.8, "resistivity_times_mean_free_path_1e-16_ohm_m2": 8.98, "lowest_plasma_frequency_eV": 8.94, "highest_plasma_frequency_eV": 9.33, "resistivity_times_mean_free_path_along_best_axis_1e-16_ohm_m2": 8.65, "resistivity_times_mean_free_path_along_worst_axis_1e-16_ohm_m2": 9.26}, "structure": {"cell": {"a": 4.477, "b": 3.128, "c": 7.069, "beta": 108.84}, "sites": [["Au", "1a", 0, 0, 0], ["Au", "2m", 0.3155, 0, 0.6678], ["Zn", "1e", 0.5, 0.5, 0], ["Zn", "2n", 0.1864, 0.5, 0.3343]], "relaxed_in": "r²SCAN", "starting_structure": "a calculated one from the Open Quantum Materials Database"}, "ground_state": {"method": "r²SCAN", "program": "dft", "energy_above_hull_meV_per_atom": 10, "magnetic_order": "none"}, "notes_on_the_results": {"notes": ["The plasma frequency is 9.33 eV along a, 9.03 along b and 8.94 normal to the ab plane, with a root mean square of 9.10. On their own k-mesh, these sums have 0.23 states per eV and atom at the Fermi level.", "The resistivity times λ is 8.65 × 10⁻¹⁶ Ω m² along a, 9.05 along b and 9.26 normal to the ab plane, with a harmonic mean of 8.98.", "The remaining notes are on the crystal's structure and ground state.", "The crystal lies 10 meV per atom above another structure of this formula, one built by analogy with a form of AuBe, in space group P2_13."]}, "run_times": {"this_property": ["r²SCAN single point with band energies (6 atoms, 486 k-points, bands at 226 k-points): 28 s on 4 vCPUs (Intel Xeon).", "r²SCAN single point with band energies, 21 runs (6 atoms, 486 k-points): from 9 s (bands at 777 k-points) to 29 s (bands at 1,091 k-points) on 16 vCPUs, summing to 5.8 min.", "BoltzTraP2, band interpolation and Boltzmann transport, 3 runs (6 atoms, 4 bands): from 14 s (570 irreducible k-points) to 20 s (1,554 irreducible k-points) on 4 vCPUs (AMD EPYC), summing to 50 s.", "BoltzTraP2, band interpolation and Boltzmann transport, 2 runs (6 atoms, 4 bands): 46 s (4,365 irreducible k-points) and 9.2 min (12,342 irreducible k-points) on 32 vCPUs.", "Together these used 6.9 vCPU-hours."]}}